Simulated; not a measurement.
{"formula": "ZnCO3", "space_group": "R-3c", "property": "doping limits", "method": {"name": "r²SCAN supercells of the charged native defects, at one k-point, corrected for their size, and set against HSE06's band edges", "program": "VASP 6.6.1, with our DFT code for the band edges and the permittivity, and pydefect 0.10.1 for the correction", "known_error": "Where two crystals' limits differed by 0.75 eV or more, the one with the lower value had reached the higher measured carrier density in 26 of 26 p-type pairs, mostly against three oxides, and 36 of 47 n-type ones, and in wide gaps the limits can be too hopeful by 0.7 eV or more."}, "notes": ["The limits are from vacancies of Zn, C and O; the vacancy of a whole CO₃ ion; interstitial Zn, C and O; the antisites O on Zn, O on C, Zn on O and C on O. Net charges are in brackets, with any spin. With its electrons paired, each is taken at its usual charges, or, if it has none, at growing charges of both signs, up to one that is too great for it, and beyond 4 only as far as its ions' full charges lead. Unpaired electrons are tried where one of those states has a level for them. A listed state needn't be the defect's stable one anywhere in the gap, and at a high charge may include carriers that the host traps beside it. No molecular ion was calculated as an interstitial. The supercell has 110 atoms, and its images lie 10.3 Å apart. There, at one mean-value k-point, away from Γ, VASP relaxed 71 defect structures with PBEsol, and then, with r²SCAN, each defect's best at each charge that it held. A relaxation stops, often at its first step in the second functional, once it is predicted to gain under 4 meV more in the first or 8 meV in the second, and that gain is counted. One that runs out of steps may have up to 50 meV left. The size correction (after Kumagai and Oba) uses a static permittivity of 8.9 to 10.1 by axis.", "A limit is the Fermi level at which the first of these native defects costs nothing, and says nothing of whether a dopant dissolves or is shallow.", "The remaining notes are on the crystal's structure and ground state.", "The gap in r²SCAN is typically 20 to 30% too narrow, by our tests."], "caution": "Some of these results are doubtful; see the notes after them.", "structure": {"cell": {"a": 4.65, "c": 14.959}, "sites": [["Zn", "6b", 0, 0, 0], ["C", "6a", 0, 0, 0.25], ["O", "18e", 0.2763, 0, 0.25]], "relaxed_in": "r²SCAN", "starting_structure": "a measured one from the Crystallography Open Database"}, "values": {"host_band_gap_eV": 5.83, "p_type_limit_above_valence_band_eV": 0.72, "n_type_limit_below_conduction_band_eV": 1.74, "growth_for_these_limits": "the best for each doping", "are_only_lower_bounds": true}, "ground_state": {"method": "r²SCAN", "program": "our DFT code", "energy_above_hull_meV_per_atom": 0, "magnetic_order": "none"}, "notes_on_the_results": {"notes": ["Aligned by the mean electrostatic potential, HSE06's valence-band top lies 0.97 eV below r²SCAN's, and its conduction-band bottom 0.48 eV above r²SCAN's, whose gap is 4.37 eV with the supercell's settings. The chemical potentials are bounded by the crystal's competing phases, calculated in our DFT code with r²SCAN at 0 K, and by O₂ at 1000 K and 1 bar, with free energies from CODATA and the NIST-JANAF tables. Any lower form of its own formula is ignored.", "p-type limit: 0.72 eV, counted from the valence-band top into the gap. With the Fermi level there, the CO₃ vacancy (2+) costs nothing. This is in the growth that favours p-type doping most, with chemical potentials, counted from the elements at 0 K, of −2.68 eV for Zn, −1.89 eV for C and −1.10 eV for O, in equilibrium with O₂ gas at 1000 K and 1 bar and solid CO₂ from the Materials Project.", "In that growth, with the Fermi level at the valence-band top, the formation energies, in the order in which the donors would pin it, are −1.44 eV for the CO₃ vacancy (2+), −0.92 eV for the O vacancy (2+), −0.08 eV for interstitial Zn (2+), 0.97 eV for interstitial C (4+), 1.25 eV for Zn on O (4+), 1.61 eV for C on O (4+), 1.97 eV for Zn on O (3+, spin 1/2), 2.09 eV for interstitial C (3+, spin 1/2), 2.70 eV for C on O (3+, spin 1/2), 2.27 eV for Zn on O (2+), 1.34 eV for the O vacancy (+, spin 1/2), 3.24 eV for C on O (2+), 4.74 eV for O on C (2+, spin 1), 2.84 eV for the CO₃ vacancy (+, spin 1/2), 3.14 eV for interstitial Zn (+, spin 1/2), 5.16 eV for C on O (+, spin 1/2), 5.24 eV for O on C (+, spin 1/2), 5.61 eV for Zn on O (+, spin 1/2) and 6.42 eV for O on Zn (+, spin 3/2). For a lower form of C on O (4+) there is only a rough estimate from PBEsol, by which it would pin the Fermi level later. Around the CO₃ vacancy (2+), its 6 nearest Zn (at first 2.96 Å away) move about 0.2 Å outwards, counted from where the ion's middle was.", "n-type limit: 1.74 eV, counted from the conduction-band bottom into the gap. With the Fermi level there, the Zn vacancy (2−) costs nothing. This is in the growth that favours n-type doping most, with chemical potentials, counted from the elements at 0 K, of −0.97 eV for Zn, 0.00 eV for C and −2.30 eV for O, in equilibrium with elemental C and solid ZnO from the Materials Project.", "In that growth, with the Fermi level at the conduction-band bottom, the formation energies, in the order in which the acceptors would pin it, are −3.49 eV for the Zn vacancy (2−), −2.14 eV for the C vacancy (4−), −0.84 eV for interstitial O (2−), −0.20 eV for the C vacancy (3−, spin 1/2), 0.51 eV for C on O (2−), 1.03 eV for O on C (4−), 2.79 eV for O on C (3−, spin 1/2), 2.18 eV for O on Zn (2−), 5.97 eV for Zn on O (4−), 1.60 eV for C on O (−, spin 1/2), 5.27 eV for Zn on O (3−, spin 1/2), 1.81 eV for the Zn vacancy (−, spin 1/2), 2.14 eV for interstitial O (−, spin 1/2), 4.51 eV for O on C (2−), 4.81 eV for Zn on O (2−), 4.81 eV for O on Zn (−, spin 1/2), 5.70 eV for Zn on O (−, spin 1/2) and 6.63 eV for O on C (−, spin 1/2). Where a defect costs more at a greater charge, by these energies it never takes that charge with the Fermi level in the gap. Around the Zn vacancy (2−), its 6 nearest O (at first 2.11 Å away) move about 0.15 Å outwards.", "HSE06 often falls short in a gap this wide. DD-RSH-CAM, a hybrid whose exact exchange follows the crystal's screening in r²SCAN, puts the band edges 8.2 eV apart, by our DFT code and without spin–orbit coupling. In oxides that is often 0.5 eV or more too wide. With its edges in place of HSE06's, the same defects would give a p-type limit of 2.33 eV and an n-type limit of 2.51 eV. That can't be trusted across so large a difference, but the limits from HSE06 are probably too hopeful.", "O on Zn (2+), O on C (4+), O on C (3+), C on O (6+) and C on O (5+) are left out, since each doesn't hold that charge here, and takes electrons from the valence band or from distant atoms. O on Zn (4−), O on Zn (3−), O on C (6−), O on C (5−), C on O (4−) and C on O (3−) are left out, since each doesn't hold that charge here, and gives electrons to the conduction band or to distant atoms. Whether a defect holds a charge was tested only in PBEsol or r²SCAN, so a state that is left out might be held with the Fermi level between r²SCAN's band edge and HSE06's. The p-type limit lies beyond r²SCAN's own band edge, so such a state could pin the Fermi level sooner. One of the runs for O on Zn (4−) gave no usable energy, so a cheaper form may have been missed. A hole or an electron in a wide orbital that is made of a band's own states is taken to move with that band's edge from r²SCAN to HSE06. The formation energies above include that change, which is 0.97 eV for O on Zn (+, spin 3/2) and 0.97 eV for the Zn vacancy (−, spin 1/2).", "The remaining notes are on the crystal's structure and ground state.", "Learned potentials relaxed some other structures of this formula and put them higher, and DFT didn't calculate them, so one may still be lower."]}, "run_times": {"this_property": ["Our DFT code, r²SCAN single point (10 atoms, 100 k-points): 6 s on 4 vCPUs (AMD EPYC).", "Our DFT code, HSE06 single point with band energies (10 atoms, 4×4×4 k-mesh, bands at 2 k-points): 12 s on 16 vCPUs (AMD EPYC).", "Our DFT code, r²SCAN single point with band energies (10 atoms, 200 k-points, bands at 4 k-points): 6 s on 4 vCPUs (AMD EPYC).", "Our DFT code, r²SCAN DFPT Γ-point phonons, permittivity and Born charges with their ground state (10 atoms, 100 k-points, further k-points of its own for the field's response): 12 s on 16 vCPUs (AMD EPYC).", "pydefect, finite-size charge corrections, 109 runs: 2 to 4 s each on 4 vCPUs, summing to 4.0 min.", "Our DFT code, r²SCAN DFPT permittivity and Born charges with their ground state (10 atoms, 100 k-points, further k-points of its own for the field's response): 10 s on 4 vCPUs (AMD EPYC).", "Our DFT code, RPA@r²SCAN dielectric matrix at one q-point with its ground state (10 atoms, 9 k-points, 838 empty bands, 150 eV screening cutoff): 10 s on 4 vCPUs (AMD EPYC).", "Our DFT code, DD-RSH-CAM single point (10 atoms, 4×4×4 k-mesh): 12 s on 16 vCPUs (AMD EPYC).", "Our DFT code, DD-RSH-CAM's screened stand-in single point with band energies (10 atoms, 4×4×4 k-mesh, bands at 2 k-points): 19 s on 16 vCPUs (AMD EPYC).", "Its runs, timed or not, include those on the perfect crystal, and any on an element, but not those behind its hull of competing phases."]}}